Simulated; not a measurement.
{"subject": "Segregation of F as an interstitial to the metastable form of the coincidence interface of Al-terminated θ-CuAl2(001) with Ta-terminated WC-type TaN(0001)", "series": ["Guests as interstitials at the metastable form of the coincidence interface of Al-terminated θ-CuAl2(001) with Ta-terminated WC-type TaN(0001), in which the guest changes", "F as an interstitial at the interfaces of CuAl2 (θ phase), in which the other material or the faces that meet changes"], "method": "Plane-wave PAW r²SCAN, at a cutoff of 570 eV, with no spin–orbit coupling, zero-point energy or entropy. The periodic cell has 198 sites and one guest for every 1.08 nm² of the interface, 8.5 Å from its images. Its size is fixed, and its second interface, whose atoms are held, is 13.0 Å away across the CuAl2. The learned potential PET-MAD proposed forms at the interface from 66 starts. r²SCAN relaxed 6 of those forms, mostly the likeliest to be lowest. The perfect crystal, in a cell of 96 sites, was searched likewise. The potential also started the guest on the host's sites, with that atom pushed into a hole or onto the face, and in further holes. Forms that DFT found lower from those are included. Throughout, the perfect crystal included, the guest is an added atom. It may prefer another sort of site, which isn't compared here. A guest beside a vacancy wasn't tried, and a large one may lie lower there. Nor was it tried on the sites of the TaN or inside that, where it may lie lower. Relaxations ran to 0.015 eV/Å, looser than the program's default, on 4 k-points with a Gaussian smearing of 0.25 eV. Each energy is a single point on 22 k-points, at a smearing of 0.15 eV, with a search for lower electronic states, extrapolated to no smearing. In those the program solves a few k-points and interpolates to the rest, which isn't its default, and the search's trials take a coarser mesh. The other cells' meshes are about as dense. The other methods are such single points on r²SCAN's lowest structures, scaled to their own volume of CuAl2: PBEsol (510 eV, lengths × 1.0011) and RPBE (510 eV, lengths × 1.0199). Neighbours are an element's atoms up to 1.25 times as far as its nearest. A Bader charge is left out where the program warned that the basins are ill-defined. A segregation energy is a form's energy less that of the guest's lowest form in the perfect crystal, so a negative one means that the interface binds it. Whether the guest would dissolve or precipitate isn't tested.", "known_errors": "In our tests on 6 cases at interfaces, twice the area moved the lowest segregation energy by 0.04 eV on average (8% of the mean size, and at most 0.11 eV), and the change in the work of separation by 0.07 eV on average (8% of the mean size, and at most 0.18 eV). Harder searches on other potentials found a form over 0.05 eV lower, in the bulk or at the interface, in none of 20 random cases, and on the faces in 4 of 20. None of those tests had a compound wire or SiO2. An added guest in a conducting compound has many forms. ", "lab_check": "Too few measurements could be compared to pass or fail our segregation energies at interfaces. Against the only one, a loosely measured enthalpy at Al's interface with Al₂O₃, r²SCAN bound the guest too weakly, by 57% of the measured size.", "clean_interface": {"method": "r²SCAN", "surface_cells_of_wire_and_partner": [3, 15], "angle_between_their_shortest_lattice_vectors_deg": 15.0, "wire_strain_percent": 0, "partner_principal_strains_percent": [0.1, -3.7], "wire_thickness_A": 13.0, "partner_thickness_A": 11.0, "wire_atoms_in_a_full_layer": 18, "wire_atoms_added_at_the_interface": 3, "wires_outer_layers": [{"atoms": 15, "spacing_from_the_partners_first_layer_A": 2.29}], "pairs_across_the_interface": {"Al-N": {"shortest_A": 3.72}, "Al-Ta": {"shortest_A": 2.7, "within_3.49_A": {"pairs_per_nm2": 38.9, "mean_A": 2.84}}, "Cu-N": {"shortest_A": 3.61}, "Cu-Ta": {"shortest_A": 2.63, "within_3.62_A": {"pairs_per_nm2": 2.8, "mean_A": 2.74}}}, "work_of_separation_J_m2": 3.94, "parted_face": "The faces keep the interface's own arrangement or number of atoms, so they aren't both perfect.", "work_of_adhesion_against_a_perfect_face_J_m2": 3.65, "work_of_parting_one_layer_within_the_wire_J_m2": 2.19, "found_by": "learned potentials' searches over translations and the number of the wire's formula units, with the lowest forms relaxed in r²SCAN. The orientation and termination were chosen, and the interface was kept sharp."}, "doubts": ["Some of these results are doubtful; see the notes after them."], "in_the_perfect_crystal": [{"form": "interstitial", "r²SCAN": {"nearest_site_of_the_clean_cell_A": 1.35, "guest_to_neighbours_A": {"Al": [1.77, 1.77]}, "guest_Voronoi_volume_A3": 12.7, "largest_move_of_the_host_A": 0.42, "guest_Bader_charge_e": -1.06}}, {"form": "interstitial", "r²SCAN": {"nearest_site_of_the_clean_cell_A": 1.43, "guest_to_neighbours_A": {"Al": [1.81, 1.81], "Cu": [2.35, 2.35]}, "guest_Voronoi_volume_A3": 11.2, "largest_move_of_the_host_A": 0.38, "guest_Bader_charge_e": -1.05, "above_the_lowest_eV": 1.2}}], "at_the_interface": [{"form": "interstitial, 3.7 Å from the plane", "such_places_per_nm2": 0.93, "r²SCAN": {"nearest_site_of_the_clean_cell_A": 1.28, "guest_to_neighbours_A": {"Al": [1.8, 1.81]}, "guest_Voronoi_volume_A3": 14.4, "largest_move_of_the_host_A": 0.59, "guest_Bader_charge_e": -1.04, "segregation_energy_eV": -0.84}}, {"form": "interstitial, 4.0 Å from the plane", "such_places_per_nm2": 0.93, "r²SCAN": {"nearest_site_of_the_clean_cell_A": 1.36, "guest_to_neighbours_A": {"Al": [1.79, 1.79]}, "guest_Voronoi_volume_A3": 14.4, "largest_move_of_the_host_A": 0.46, "guest_Bader_charge_e": -1.05, "segregation_energy_eV": -0.51}}, {"form": "interstitial, 3.5 Å from the plane", "such_places_per_nm2": 0.93, "r²SCAN": {"nearest_site_of_the_clean_cell_A": 1.34, "guest_to_neighbours_A": {"Al": [1.82, 1.85]}, "guest_Voronoi_volume_A3": 13.8, "largest_move_of_the_host_A": 0.57, "segregation_energy_eV": -0.46}}, {"form": "near a site of Cu, whose atom it has pushed into a hole, 2.7 Å from the plane", "such_places_per_nm2": 0.93, "r²SCAN": {"site_without_the_guest": {"neighbours": "7 Al at a mean 2.49 Å and 1 Cu at a mean 2.41 Å", "Voronoi_volume_A3": 13.0}, "guest_to_the_pushed_atom_A": 3.09, "guest_off_that_site_A": 1.4, "guest_to_neighbours_A": {"Al": [1.77, 1.87]}, "guest_Voronoi_volume_A3": 14.2, "largest_move_of_the_host_but_for_the_pushed_atom_A": 1.39, "guest_Bader_charge_e": -1.04, "segregation_energy_eV": -0.34}}, {"form": "interstitial, 3.5 Å from the plane", "such_places_per_nm2": 0.93, "r²SCAN": {"nearest_site_of_the_clean_cell_A": 1.4, "guest_to_neighbours_A": {"Al": [1.82, 1.83]}, "guest_Voronoi_volume_A3": 13.8, "largest_move_of_the_host_A": 0.63, "guest_Bader_charge_e": -1.06, "segregation_energy_eV": -0.25}}, {"form": "interstitial, 3.0 Å from the plane", "such_places_per_nm2": 0.93, "r²SCAN": {"nearest_site_of_the_clean_cell_A": 1.41, "guest_to_neighbours_A": {"Al": [1.97, 1.98, 2.01]}, "guest_Voronoi_volume_A3": 14.0, "largest_move_of_the_host_A": 1.67, "segregation_energy_eV": -0.2}}], "lowest_form": {"segregation_energy_eV": {"r²SCAN": -0.84, "PBEsol": -0.77, "RPBE": -0.74}, "agreement": "The methods agree on the sign. In r²SCAN, PBEsol and RPBE the interface binds the guest. They span 0.10 eV, or 12% of the largest."}, "cohesion": {"method": "The cell is parted between its two materials by 13 Å of vacuum, with a dipole correction, and relaxed. The change in the work of separation is the guest's energy on the faces less that in its lowest form at the interface (Rice and Wang's measure), so a positive one strengthens it and a negative one embrittles it. This is ideal brittle parting, with no plasticity, and it matters only as far as the guest gathers there. r²SCAN relaxed 16 of the potential's forms on the faces. The two materials stay joined at the cell's second interface.", "lab_check": "This sort missed its lab check, of the sign of a guest's effect on adhesion. With the guest in the lowest form that counted on either face, r²SCAN (in some cases r²SCAN+rVV10) had the right sign in 12 of 13 cases where it lowers a measured adhesion, and in 6 of 11 where it raises one (3 of 11 before we found values on oxides' faces unsound, and stopped counting them). With the guest kept on the wire's face those were 9 of 13 and 9 of 11. Most of the measurements are loose, and a bare face can be far more reactive than a real one.", "doubts": ["Some of these results are doubtful; see the notes after them."], "with_the_guest_on_the_face_of_the_wire": {"form": "added, 1.4 Å beyond the outermost plane of the face of CuAl2", "r²SCAN": {"guest_to_neighbours_A": {"Al": [1.66]}, "largest_move_of_the_host_A": 0.4, "change_in_work_function_eV": 0.39, "segregation_energy_eV": -1.74}, "change_in_work_of_separation_eV_per_guest": {"r²SCAN": -0.9, "PBEsol": -1.0, "RPBE": -1.14}, "at_this_coverage": {"r²SCAN": {"J_m2": -0.13, "percent_of_the_clean_work": -3.4}}, "agreement": "The methods agree on the sign. In r²SCAN, PBEsol and RPBE it lowers the work of this parting, which isn't the easiest. They span 0.24 eV, or 21% of the largest."}, "with_the_guest_on_the_face_of_the_other_material": {"form": "added, 1.4 Å beyond the outermost plane of the face of TaN", "r²SCAN": {"guest_to_neighbours_A": {"Ta": [2.19, 2.19, 2.2], "N": [2.83]}, "largest_move_of_the_host_A": 0.04, "guest_Bader_charge_e": -0.77, "change_in_work_function_eV": -0.1, "segregation_energy_eV": -1.93}, "change_in_work_of_separation_eV_per_guest": {"r²SCAN": -1.09, "PBEsol": -1.12, "RPBE": -1.07}, "at_this_coverage": {"r²SCAN": {"J_m2": -0.16, "percent_of_the_clean_work": -4.1}}, "agreement": "The methods agree on the sign. In r²SCAN, PBEsol and RPBE it lowers the work of separation of the interface. They span 0.05 eV, or 4% of the largest."}, "notes_on_the_results": {"doubts": ["Relaxed again without the guest, the host of the form on the CuAl2 ends in another form, 0.53 eV below the clean parted cell in r²SCAN. The guest's energies there count from that host. If it takes that form only once the guest has gone, they're too high by as much.", "In r²SCAN, on the faces, the cell without the guest is magnetic, which may be an artefact.", "The clean CuAl2 parts more easily within itself, so this isn't where the joint would break, and its own atoms may also gain by staying on the other face.", "So its faces are metastable, and the value of a guest that disturbs them is unsure by up to about 0.5 eV."]}}, "structure": {"about": "The lowest form at the interface, relaxed in r²SCAN, in Å, from the guest outwards. The interface is normal to z.", "cell": [[6.001, 6.001, 0.0], [-12.001, 6.001, 0.0], [-0.606, -0.121, 23.986]], "atoms": "F 0.00 0.00 0.00; Al 1.18 1.35 -0.08; Al -1.22 -1.33 0.07; Al -1.31 0.63 2.58; Al 1.43 -0.26 2.60; Al -2.06 2.19 -0.35; Al 2.13 -2.14 -0.32; Cu -3.02 0.15 0.78; Al 0.98 -0.94 -2.88; Al -0.87 1.02 -2.89; Cu 3.09 0.08 0.88; Cu -2.86 0.08 -1.57; Cu 2.91 -0.03 -1.55; Cu 0.00 -2.91 -1.57; Cu -0.51 -1.97 2.70; Cu 0.02 3.04 -1.56; Cu -0.21 3.33 0.82; Cu 0.02 -3.35 0.82; Al 0.98 2.43 2.59; Al -1.97 -1.96 -2.75; Al 2.02 2.02 -2.73; Al -3.13 -1.44 2.57; Al 2.20 -2.85 2.57; Al 3.89 2.05 -0.49; Al -4.00 -1.91 -0.26; Al -2.00 3.36 2.52; Al 3.81 1.92 2.44; Cu -2.91 0.10 -3.96; Ta 0.39 1.01 4.85; Cu 0.09 -2.94 -4.01; Cu 3.00 -0.03 -3.99; Cu 0.01 3.05 -3.97; Al 4.88 -1.13 -0.26; Al -4.12 1.45 2.51; Al -4.93 1.06 -0.41; Cu 2.28 -4.51 0.81; Al -3.84 2.14 -2.68; Al 2.08 -3.89 -2.73; Al 3.96 -2.04 -2.71; Ta -1.60 -0.98 4.89; Al -2.03 4.08 -2.61; Al 4.50 -1.12 2.49; Ta 1.20 -1.79 4.87; Al -0.96 -0.98 -5.28; Al 1.07 1.07 -5.27; Ta -2.41 1.81 4.82; Al -5.00 -0.86 -2.66; Al -3.92 4.20 -0.25; Ta 3.21 0.22 4.81; Al 5.01 0.99 -2.82; Al 4.33 -3.99 -0.24; Ta -0.39 3.79 4.85; Ta 2.42 3.00 4.82; Ta -0.78 -3.79 4.84; Al 1.92 -1.84 -5.74; Al -1.71 1.82 -5.82; N -1.22 0.63 6.32; N 1.60 -0.17 6.30; Al -5.98 -0.71 2.47; Cu -5.72 3.02 0.84; Ta -4.40 -0.21 4.81; Al -3.89 -1.99 -4.91; N -0.41 -2.18 6.31; Al 6.61 0.79 -0.70; Al 3.94 2.16 -4.97; Cu 2.99 -5.84 -1.35; Ta 3.99 -2.58 4.81; Al 4.95 -3.84 2.57; N 0.80 2.61 6.31; Al -4.76 4.29 2.57; Cu 6.11 -2.91 -1.56; Al -6.91 -0.77 -0.43; Ta 2.02 -4.59 4.86; Al 6.47 0.98 2.56; Al -4.94 1.05 -4.94; Cu -3.21 -0.16 -6.33; Cu -0.18 -3.26 -6.36; Cu 0.26 3.37 -6.32; Cu 3.36 0.29 -6.34; N -3.22 -1.39 6.31; Al -3.62 3.80 -4.97; Al 5.11 -0.92 -5.04; N 2.39 -2.98 6.31; Ta -3.19 4.59 4.84; Al 3.89 -3.78 -5.09; N -2.00 3.42 6.30; N 3.60 1.82 6.29; Al -6.93 1.05 -2.71; Ta -5.21 2.60 4.83; Al 7.01 -0.88 -2.79; N -4.02 1.41 6.29; Cu 3.05 -5.92 -3.85; Ta 6.01 -0.59 4.81; N 4.39 -0.97 6.28; Cu 6.05 -2.92 -3.91; Ta 0.39 1.02 7.75; Al 0.29 -0.15 -7.86; Ta -1.61 -0.98 7.76; Ta 1.19 -1.78 7.74; Al -1.87 -1.88 -7.87; Ta -2.41 1.81 7.74; Al 2.01 2.00 -7.86; Ta 3.20 0.22 7.73; Cu -2.03 0.48 -8.24; Al -6.90 -0.87 -4.90; Cu -0.34 2.17 -8.24; Ta -0.40 3.81 7.75; Ta -0.80 -3.79 7.74; Ta 2.39 3.01 7.75; Ta -7.19 0.59 4.82; Cu 0.77 -2.48 -8.32; N -6.01 -0.59 6.30; Al 7.06 1.01 -5.06; Cu 2.63 -0.63 -8.33; Ta -4.41 -0.19 7.74; N -4.81 4.22 6.29; Cu -5.69 3.17 -6.25; N 6.40 1.02 6.29; Cu -3.00 5.88 -6.23; Ta 4.00 -2.59 7.73; Al -8.76 0.13 2.59; Al -4.17 1.49 -8.03; Ta 2.00 -4.59 7.73; Al 3.24 -3.10 -8.06; Al -1.35 4.31 -8.05; N -1.21 0.62 9.21; N 1.59 -0.17 9.19; Al -4.61 -1.27 -8.06; Al 4.54 1.58 -8.10; N -0.41 -2.18 9.19; Al 5.10 -1.05 -7.96; N -6.81 2.21 6.29; Ta -3.20 4.61 7.74; Al -6.57 0.71 -6.94; N 0.79 2.62 9.21; Ta -5.21 2.61 7.73; Ta 6.00 -0.59 7.73; N -3.21 -1.38 9.21; N 2.39 -2.98 9.18; N -2.01 3.42 9.20; N 3.59 1.82 9.19; Al -4.19 4.34 -8.07; N -4.01 1.41 9.19; N 4.39 -0.98 9.17; Ta -0.98 -0.89 -10.39; Ta 1.03 1.12 -10.39; Ta -7.20 0.61 7.74; Cu 3.51 -5.59 -8.42; Ta 0.39 1.02 10.67; Cu 5.73 -3.37 -8.42; Ta -1.82 1.96 -10.43; Al 7.18 1.04 -7.96; Ta 1.82 -1.69 -10.51; N -8.80 0.21 6.30; Ta -1.61 -0.98 10.67; Ta 1.19 -1.78 10.62; N -6.01 -0.58 9.20; Ta -2.41 1.82 10.65; Ta -3.77 -0.07 -10.44; Ta -0.19 -3.69 -10.47; Ta 3.19 0.22 10.63; Ta 0.20 3.91 -10.44; Ta 3.83 0.32 -10.47; N -4.81 4.22 9.18; Ta 3.02 3.12 -10.34; N 6.39 1.02 9.18; Ta -0.81 -3.78 10.63; Ta -0.41 3.82 10.66; Ta 2.39 3.02 10.67; Ta -4.41 -0.19 10.66; Ta 4.00 -2.59 10.62; N -6.81 2.21 9.18; Ta 2.57 -4.43 -10.49; Ta 4.57 -2.44 -10.49; Ta 2.00 -4.59 10.62; Ta -4.60 2.75 -10.47; Ta -2.61 4.73 -10.48; N -0.62 0.75 -11.86; Ta -3.21 4.62 10.64; N 0.19 -2.07 -11.91; N 2.20 -0.06 -11.92; Ta -5.21 2.62 10.64; Ta 5.99 -0.58 10.63; N -2.60 -1.27 -11.87; N 1.40 2.73 -11.87; Ta -6.58 0.72 -10.35; Ta 6.59 -0.46 -10.41; N -3.41 1.54 -11.91; N -1.41 3.55 -11.91; N 2.99 -2.86 -11.96; N -8.80 0.22 9.19; N 4.19 1.95 -11.90; Ta -7.21 0.62 10.66; N 5.00 -0.85 -11.93; N -5.41 -0.46 -11.89; N -4.22 4.36 -11.92; N -6.22 2.34 -11.89; N 6.99 1.14 -11.93; N -8.20 0.35 -11.89"}, "notes_on_the_results": {"doubts": ["The clean interface is only metastable. "]}, "run_times": ["relaxations with the learned potential PET-MAD, which propose the guest's sites, 4 runs (96 to 198 atoms): 138 to 519 s each on 16 vCPUs (AMD EPYC, Intel Xeon).", "r²SCAN relaxation, 3 runs (96 to 97 atoms): 118 to 121 s each on 8 vCPUs (AMD EPYC).", "r²SCAN single point, with a search for lower electronic states, in the DFT code, 3 runs (96 to 97 atoms): 535 to 624 s each on 8 vCPUs (AMD EPYC).", "PBEsol stresses of the perfect crystal, for its lattice, in the DFT code (6 atoms): 51 s on 16 vCPUs (AMD EPYC).", "PBEsol single point, with a search for lower electronic states, in the DFT code, 2 runs (96 to 97 atoms): 182 to 199 s each on 8 vCPUs (AMD EPYC).", "RPBE stresses of the perfect crystal, for its lattice, in the DFT code (6 atoms): 49 s on 16 vCPUs (AMD EPYC).", "RPBE single point, with a search for lower electronic states, in the DFT code, 2 runs (96 to 97 atoms): 186 to 209 s each on 8 vCPUs (AMD EPYC).", "r²SCAN relaxation, 13 runs (198 to 199 atoms): 294 to 1,415 s each on 16 vCPUs (AMD EPYC, Intel Xeon).", "r²SCAN single point, with a search for lower electronic states, in the DFT code, in which at least one calculation stopped for want of memory, 7 runs: 148 to 297 s each on 16 vCPUs (AMD EPYC, Intel Xeon).", "r²SCAN single point, with a search for lower electronic states, in the DFT code (198 atoms): 825 s on 32 vCPUs (AMD EPYC).", "r²SCAN relaxation, 25 runs (198 to 199 atoms): 26 to 61 s each on one H100.", "r²SCAN single point, with a search for lower electronic states, in the DFT code, 12 runs (198 to 199 atoms): 68 to 693 s each on one H100.", "PBEsol single point, with a search for lower electronic states, in the DFT code, 8 runs (198 to 199 atoms): 33 to 110 s each on one H100.", "RPBE single point, with a search for lower electronic states, in the DFT code, 8 runs (198 to 199 atoms): 35 to 268 s each on one H100."]}